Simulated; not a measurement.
{"formula": "La2IrAuZn4", "space_group": "Amm2", "property": "optical response and colour of a metal", "method": {"name": "r²SCAN", "program": "dft", "known_error": "In our tests on 21 metals, its reflectance near 633 nm missed the measured one by 4 percentage points in the median, but by 19 to 28 in copper, TiN and AuAl₂, and in an earlier test by 38 in VN."}, "notes": ["The spectrum is that of independent particles, without local fields or spin–orbit coupling. The free electrons' damping isn't calculated, but taken as 0.1 eV. The transitions between bands are smeared by 0.1 eV, and their lifetimes, which would smooth peaks and dips, are left out.", "A reflectance is a flat surface's at normal incidence, and the colour is that of its mirror reflection in daylight. They and ε are means over polarisations. The film is free-standing and has that mean ε, and the sunlight is AM1.5G. The sphere is far smaller than the wavelength, and a value for a range is a mean over photon energy.", "r²SCAN misplaces the f levels of La, so the transitions from or to them are unreliable.", "The lowest plasmon is taken as the first energy at which ε₁ rises through zero with an ε₂ under 2, or under 5 if that zero is sharp. The strongest peak of energy loss can lie far higher. Over 8 eV ε₁ often grazes zero, so the plasmon can be many eV wide, and another zero could have counted. Its energy hasn't been tested against measurement."], "values": {"unscreened_plasma_energy_of_free_electrons_eV": 3.52, "least_unscreened_plasma_energy_over_polarisations_eV": 2.91, "polarisation_of_plasmon_and_onset": "along b", "lowest_plasmon_eV": 12.75, "interband_onset_eV": null, "reflectance_percent": {"450 nm": 53, "550 nm": 54, "633 nm": 57, "650 nm": 57}, "permittivity_at_633_nm": {"ε1": -2.0, "ε2": 23}, "interband_ε2": {"0.5 eV": 67, "0.75 eV": 40, "1 eV": 31, "1.25 eV": 28, "1.5 eV": 24, "2 eV": 21, "3 eV": 13, "5 eV": 6.6}, "plasmonic_quality_−ε1/ε2_at_633_nm": 0.09, "colour_CIELAB": {"L*": 79, "a*": 1, "b*": 2, "C*": 2}, "sunlight_absorbed_by_an_opaque_piece_percent": 41, "daylight_through_a_10_nm_film_percent": 24, "width_of_hyperbolic_range_eV": 0.0, "absorption_of_a_small_sphere_in_water_um2_per_um3": {"400 to 700 nm": 16, "700 to 1350 nm": 5.5}, "mean_interband_ε2_from_800_to_2500_nm": 34}, "structure": {"cell": {"a": 7.248, "b": 4.417, "c": 10.046}, "sites": [["La", "2a", 0, 0, 0], ["La", "2b", 0.5, 0, 0.1491], ["Ir", "2a", 0, 0, 0.2774], ["Au", "2b", 0.5, 0, 0.8585], ["Zn", "4c", 0.185, 0, 0.7106], ["Zn", "4c", 0.3012, 0, 0.4295]], "relaxed_in": "r²SCAN", "starting_structure": "a calculated one from the Open Quantum Materials Database"}, "ground_state": {"method": "r²SCAN", "program": "dft", "energy_above_hull_meV_per_atom": 35, "magnetic_order": "none"}, "notes_on_the_results": {"notes": ["The free electrons' plasma energy is 3.52 eV (3.4 along a, 4.2 along b and 2.9 along c). The plasmon is given for light polarised along b, where the crystal conducts best. That polarisation's ε₁ first rises through zero at 4.66 eV, but with an ε₂ of 6.6 that is too damped to count as a plasmon. The lowest zero that is sharp, or has little loss, is the plasmon at 12.75 eV.", "For light polarised along b, the ε₂ of the transitions between bands is already over 1 at 0.3 eV, the lowest energy that is looked at, so no onset is given. A clear window, in which it stays under 1 just above the plasmon, is looked for only where the plasmon lies under 5 eV.", "At 633 nm, by axis, ε is −1.4 + 15i along a, −8.0 + 24i along b and 3.4 + 29i along c. Depending on the polarisation, it reflects 51% along a, 63% along b and 58% along c, a contrast of 13 points by the unrounded values.", "The absorption of a small sphere of it in water has no strong, clear peak between 0.5 and 5 eV, but rises to 75 μm² per μm³ by 5 eV. The sphere's plasmon needs ε₁ near −3.5 and a small ε₂.", "From 0.86 eV to 2.93 eV, ε₁ is negative for one polarisation and positive for another, and that is the widest of several such stretches. But to count as hyperbolic it has to be larger in size than ε₂ in both, and no such range is 0.05 eV wide. Within that stretch it comes nearest at 1.69 eV, where ε is −4.6 + 15i along a, −5.9 + 28i along b and 6.4 + 22i along c."]}, "run_times": {"this_property": ["r²SCAN single point with independent-particle optics (8 atoms, 400 k-points, 200-point k-mesh for the optics, 130 bands, k·p interpolation between the k-points): 2.2 min on 4 vCPUs (AMD EPYC)."]}}